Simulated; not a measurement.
{"formula": "ZnWO4", "space_group": "P2/c", "property": "point defect", "of": {"defect": "Zn vacancy"}, "method": {"name": "r²SCAN supercell at one k-point, searched from several starting structures in PBEsol, corrected for its size, and set against HSE06's band edges", "program": "VASP 6.6.1, with our DFT code for the band edges and the permittivity, and pydefect 0.10.1 for the correction", "known_error": "This sort of defect wasn't checked systematically, but donors' levels deeper than 0.1 eV were 0.4 eV from measured ones on average, and anion vacancies' 0.6 eV; formation energies were 0.5 eV off for Schottky and Frenkel pairs, nearly all in halides, and a like calculation of neutral oxygen vacancies was 0.8 eV off."}, "notes": ["Charges from +4 to −2 were calculated, in a supercell of 96 atoms whose images lie 11.0 Å apart. There, at one mean-value k-point, away from Γ, VASP relaxed 40 defect structures with PBEsol, and then, with r²SCAN, the best at each charge that the defect held. A relaxation stops, often at its first step in the second functional, once it is predicted to gain under 4 meV more in the first or 8 meV in the second, and that gain is counted. One that runs out of steps may have up to 50 meV left. The size correction (after Kumagai and Oba) uses a static permittivity of 14 to 22 by axis.", "At a charge of 0 or above, the vacancy's holes can bond the anions around it in many ways. So further starting structures brought those anions together, or moved one towards the empty site. The most promising new structures, if any, were also relaxed in r²SCAN, and count where it finds them clearly lower. A still lower one isn't ruled out.", "The remaining notes are on the crystal's structure and ground state.", "In a wide-gap oxide of Ti, V, Nb, Ta, Mo or W, the gap in r²SCAN is typically 0 to 15% below the measured edge of absorption, by our tests."], "caution": "Some of these results are doubtful; see the notes after them.", "structure": {"cell": {"a": 4.675, "b": 5.725, "c": 4.912, "beta": 90.56}, "sites": [["Zn", "2e", 0, 0.1795, 0.25], ["W", "2f", 0.5, 0.683, 0.25], ["O", "4g", 0.2438, 0.124, 0.5969], ["O", "4g", 0.2832, 0.394, 0.0635]], "relaxed_in": "r²SCAN", "starting_structure": "a measured one from the Crystallography Open Database"}, "values": {"host_band_gap_eV": 4.39, "stable_charges": null, "transition_levels": [{"charges": "+3/+2", "above_valence_band_eV": 0.55, "below_conduction_band_eV": 3.84}, {"charges": "+2/+1", "above_valence_band_eV": null, "below_conduction_band_eV": null}, {"charges": "+1/-2", "above_valence_band_eV": null, "below_conduction_band_eV": null}], "formation_energy_with_fermi_level_at_valence_band_top_eV": {"+4": null, "+3": 1.23, "+2": 1.78, "+1": null, "0": 4.39, "-2": 6.39}, "formation_energy_with_fermi_level_in_mid_gap_eV": null, "growth_for_these_energies": {"favours_the_defect": "most", "chemical_potentials_from_elements_at_0_K_eV": {"Zn": -2.49}, "in_equilibrium_with": ["O₂ gas at 1000 K and 1 bar", "solid WO₃ from the Materials Project"]}, "opposite_growth": {"chemical_potentials_from_elements_at_0_K_eV": {"Zn": -0.12}, "in_equilibrium_with": ["solid ZnO from the Materials Project", "solid Zn₂W₃O₈ from our own calculations"], "adds_to_formation_energy_eV": 2.38}, "unpaired_electrons": {"+3": 1, "+2": 2, "-2": 0}}, "ground_state": {"method": "r²SCAN", "program": "our DFT code", "energy_above_hull_meV_per_atom": 0, "magnetic_order": "none"}, "notes_on_the_results": {"notes": ["Aligned by the mean electrostatic potential, HSE06's valence-band top lies 0.80 eV below r²SCAN's, and its conduction-band bottom 0.41 eV above r²SCAN's, whose gap is 3.18 eV with the supercell's settings. These values leave out spin–orbit coupling, which hardly changes the ground state's gap. Unless it is said below, a deep level stays put while those edges move, so its depth changes by that edge's shift.", "The level (+1/−2) isn't given: a further electron may well be held like the one before it, but this method can't show how deeply. Whatever that state's energy, the charges +2 and 0 cross 1.31 eV above the valence-band top and 3.08 eV below the conduction-band bottom. The charge of −2 may not be stable at all, since the state at a charge of +1 may lie lower.", "At a charge of −2, its 6 nearest O (at first 2.03 to 2.21 Å away) move about 0.1 Å outwards. At a charge of +2, with two unpaired electrons and 90% of the atoms' spin on two O, one O atom nearby moves 1.8 Å, into the empty site, and then has 1 O at 1.23 Å. At a charge of +3, with one unpaired electron and 71% of the atoms' spin on two O, one O atom nearby moves 2.1 Å, into the empty site, and then has 2 O at 1.35 to 1.37 Å.", "At a charge of 0 it or the atoms near it can rearrange, but the best such structure that was found misses being stable by 0.31 eV where it comes nearest: its 6 nearest O (at first 2.03 to 2.21 Å away) move by up to 0.2 Å outwards and 0.1 Å inwards, and two O have formed a bond of 1.47 Å.", "The following capture's numbers are only for information, and aren't settled, since one of its two states is never stable. At a charge of −1 the defect can capture an electron from the conduction-band bottom, which frees 3.53 eV. The atoms then move, by 2.8 amu^½ Å in mass-weighted distance, and give 1.18 eV to phonons, so the emission peaks at 2.35 eV. Of that relaxation, 0.29 eV is the correction for the cell's size, mostly for the ions' polarisation beyond it. The motion and its forces are only those within the cell. By the forces that set off that motion, the phonons' mean energy is 62 meV, and so the Huang–Rhys factor is 19. That makes the band 0.64 eV wide at half its height in the cold, and 0.70 eV at 300 K. The two states' parabolas cross 1.2 eV up, which is the classical barrier to capture without light. Any error in HSE06's gap passes into these energies. This capture is at the level (−1/−2), 0.86 eV above the valence-band top and 3.53 eV below the conduction-band bottom. That isn't among the levels above, since the state at a charge of −1 misses being stable by 0.29 eV where it comes nearest. In that state the hole traps itself. 68% of its orbital is on one O, with 8% on another O nearby. The first O's 2 bonds to W, of 1.83 to 2.07 Å, lengthen by between 0.11 and 0.16 Å.", "Where this defect's charge is +4, +3 or +2, an atom has left its site, or a carrier lies some way off, so the defect has no clear centre. The size correction's point charge is then put at whichever of several places, among the defect's parts, makes the correction largest. One point charge describes so extended a defect only roughly, so those energies and their levels are less sure.", "These further numbers aren't settled. A state at a charge of +1 isn't counted, since this method can't put a further, loosely held hole on the same footing as the trapped first one. If it is counted, then by r²SCAN's own states, at +4, +3, +2, +1, 0 and −2, without the trapped one, (+2/−2) lies 1.15 eV above the valence-band top, and the metastable (+2/+1) lies 1.37 eV above the valence-band top.", "There is only a bound on the energy at a charge of +1, so the levels on either side aren't settled, and nor is the energy in mid-gap. With the Fermi level at the valence-band top, W on Zn's site and a distant vacancy of W together may cost less, so there this vacancy may turn into such a pair.", "These numbers aren't settled, and are only for information. The charges that came out stable are +3, +2 and −2. With the Fermi level at the valence-band top, the formation energy came out at 5.93 eV or less at a charge of +1. A bound isn't a run's energy, but that of the next charge with a weakly bound carrier added. Counted from the valence-band top, the runs put the level (+2/−2) at 1.15 eV.", "With the Fermi level at the valence-band top, the formation energy is 5.53 eV at a charge of −1. By these runs that charge is never stable.", "O₂ is taken as no richer than at 1000 K and 1 bar, and all else is at 0 K. With the Fermi level less than 1.19 eV below the conduction-band bottom its energy is below zero, so it would form until it had pushed the Fermi level back.", "At a charge of +4, where it isn't stable, the last carriers may be the band's own, which only so small a cell holds near the defect. The level (+3/+2) lies inside r²SCAN's own valence band, and would leave the gap if it moved with that edge to HSE06's. By this method, the last hole at a charge of +3 is bound hardly more deeply, if at all, than one that traps itself in the perfect crystal, which gains 0.41 eV with its self-interaction avoided. So it may belong or pass to the host, and that charge may not be stable. Each charge's spin was chosen at a k-point that splits degenerate levels, and in PBEsol unless another came close there, so a higher one may be the true one. Only the nearest neighbours are listed, so longer bonds may be left out. In such a compound of W, HSE06's gap may be too wide as well as too narrow, and the levels' depths err with it. The edges' error also passes into the formation energies of charged states, and of those with a shallow or localised carrier.", "Any figure here that rests on the energy at a charge of +1 may be only rough. The size correction takes the defect for one point charge, which fits at least one of its states there poorly.", "Separate calculations, on this crystal or similar ones, suggest that, at a charge of +4, the vacancy may have a lower structure than this search found, in which an atom of another element has left its own site for the empty one. So the values that this is estimated to change most aren't given, and others may be off by some tenths of an eV. The other values and notes are for the structures that were found, which may persist behind a barrier that wasn't calculated.", "At one or more charges, the potentials at the distant atoms, on which the correction for the supercell's size is aligned, disagree among themselves. So that correction is unusually uncertain there, and the values that it's likeliest to spoil aren't given.", "The remaining notes are on the crystal's structure and ground state.", "Learned potentials relaxed some other structures of this formula and put them higher, and DFT didn't calculate them, so one may still be lower."]}, "run_times": {"this_property": ["Our DFT code, r²SCAN single point (12 atoms, 72 k-points): 9 s on 4 vCPUs (Intel Xeon Platinum 8259CL).", "Our DFT code, HSE06 single point with band energies (12 atoms, 48 k-points, bands at 5 k-points): 36 s on 16 vCPUs (AMD EPYC).", "Our DFT code, r²SCAN single point with band energies (12 atoms, 160 k-points, bands at 4 k-points): 10 s on 4 vCPUs (Intel Xeon 6975P-C).", "Our DFT code, r²SCAN DFPT Γ-point phonons, permittivity and Born charges with their ground state (12 atoms, 72 k-points, further k-points of its own for the field's response): 55 s on 4 vCPUs (Intel Xeon 6975P-C).", "pydefect, finite-size charge corrections, 42 runs: 2 to 7 s each on 4 vCPUs, summing to 1.8 min.", "Its runs, timed or not, include those on the perfect crystal, and any on an element, but not those behind its hull of competing phases."]}}